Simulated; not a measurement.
{"material": "amorphous Al₁O₁.₂₉N₀.₁₄ on InGaAs₂", "family": "amorphous insulators on silicon, germanium and other cubic channels", "design": {"channel": "InGaAs2", "host": "Al", "guest": "Al", "share": 0.3, "nitrogen": 0.1}, "what": "band alignment of amorphous Al₁O₁.₂₉N₀.₁₄ and InGaAs₂(001), as the mean of 10 stacks", "method": "A stack is periodic, with two abrupt interfaces on InGaAs₂(001), and has no native oxide, interlayer or hydrogen. No fixed charge is added. Both of the channel's faces end in Ga and In. The insulator has just enough extra anions to take the electrons of the faces' cut bonds. The channel is an unstrained, ordered cell of eight atoms, and not a random alloy. The insulator was melted and quenched between the faces by the learned potential PET-MAD, with every mass set to 25 u, under restraints that keep the channel whole, its back bonds free of anions, the anions apart and the film unpolarised. Then r²SCAN relaxed it for up to about eight steps at one k-point, with the channel's inner planes held, and lined up the two sides by the potentials at their atoms. The insulator's edges are medians over 6 cells of the glass alone, which PET-MAD quenched and r²SCAN relaxed. They are from PBE0 with 1/ε∞ of exact exchange, in one snapshot of PET-MAD's zero-point and 300 K vibrations. The channel's edges are HSE06's at r²SCAN's lattice, with the valence edge raised as spin–orbit coupling raises r²SCAN's. The code is our DFT code, but for the channel's lattice and spin–orbit shift and the glass's ε∞, which are VASP's. VASP is version 6.6.1, in our patched build r9 for the channel, and our patched build r10 for the permittivity. Stacks and cells of the glass are tested by their structures, with limits of our own, and those that fail are left out of the means. A stack fails if no chain of bonds leads through its insulator, if it holds a molecule of N₂, or if it partly crystallised. A cell of the glass fails for either of the last two reasons, and also counts as partly crystallised if neighbouring cations' bond-order vectors q₆ overlap by over 0.5 on average. One with a bond between two anions is also run in r²SCAN on 2×2×2 k-points, and fails unless it has a gap of at least 0.5 eV there. Any that fail several tests are counted under only one. The method's own check against measurements was made without these tests. PET-MAD gives forces in two ways, as the gradient of its energy and by a quicker direct prediction, which needn't agree with it. The glass alone was quenched with the gradient. The stacks, and the glasses in the method's own check against measurements, were quenched with the direct forces. On average, the middles of the stacks' films are 90% as dense as the glass. The optical permittivity is from r²SCAN in VASP.", "check_against_measurements": {"summary": "This method failed its check, against internal photoemission from one group on 12 channels and photoemission from seven groups on silicon. Between channels, a change in the insulator's conduction edge over the channel's valence edge was 0.68 eV off (root mean square), where 0.5 was allowed and predicting no change gives 0.70. A change of insulator was 0.69 eV off for electrons, against 0.64, and 0.87 for holes, against 0.92. Without silica, both were about twice as far off as predicting no change. Against internal photoemission, the conduction edges of insulators other than silica lay 0.5 eV too low on silicon, on average, and 0.5 eV too high on germanium. Barriers for holes were 0.7 eV too high on average, and Al₂O₃'s and HfO₂'s on silicon 0.9 to 2.3 eV too high. Nine of the alloy channels weren't compared, SiGe among them. The channel's gap, which the barrier for electrons subtracts, is unchecked, as are the density, the permittivity and the bonds.", "properties": {}}, "caveats": ["The potential feels no long-range field, and it sets where the ions near the interface end up, and so the interface's dipole. Melting eight pairs again in r²SCAN moved their mean barriers by up to 0.7 eV, and the standard errors leave that out.", "A stack has a gap if r²SCAN gives it over 0.3 eV at its one k-point. The others are averaged in, and the mean is unsound if they are the majority.", "By our own rule, a cell is partly crystallised if its cations' strongest Bragg peak is over half a perfect crystal's. Glassy ones have 0.15 to 0.4 of it, and some lie between.", "The hybrid's gaps of these glasses can miss those of real films by about 2 eV either way. Silica's is 9.9 eV against a measured 8.9 (Afanas'ev and Stesmans, 2000)."], "against_photoemission": "This very pair wasn't compared. In the check's Al₂O₃ on InGaAs₂, the insulator's conduction edge over the channel's valence edge is 0.27 eV below one group's measured value, and the barrier for holes is 1.33 eV above what follows from that group's gap of the insulator. Nitrogen moves the valence edge, and this design may miss by another amount.", "percent_of_stacks_with_a_gap": 100.0, "channel_gap_ev": 0.52, "values": {"electron_barrier_ev": 2.914, "hole_barrier_ev": 3.161, "insulator_gap_ev": 6.596, "density_g_cm3": 3.122, "optical_permittivity": 2.936}, "standard_errors_of_sampling": {"electron_barrier_ev": 0.089, "hole_barrier_ev": 0.11, "insulator_gap_ev": 0.047, "density_g_cm3": 0.044, "optical_permittivity": 0.029}, "standard_deviation_between_stacks_ev": 0.269, "with_the_glass_edges_from": {"r2scan": {"electron_barrier_ev": 2.225, "hole_barrier_ev": 1.451}, "hse06": {"electron_barrier_ev": 2.413, "hole_barrier_ev": 2.232}, "dielectric_dependent_pbe0_at_rest": {"electron_barrier_ev": 3.039, "hole_barrier_ev": 3.226}}, "tests_of_the_structures": {"stacks": {"calculated": 10, "passed": 10}, "cells_of_the_glass": {"calculated": 6, "passed": 6}}, "definitions": "The barrier for holes is the channel's valence edge less the insulator's, and that for electrons is the insulator's conduction edge less the channel's. By our own rule, the glass's valence edge passes over one filled level for every 20 anions, which in oxides usually puts it 0.2 to 0.7 eV under the highest, and with nitrogen can put it further. Its conduction edge passes over up to as many empty levels that are spread over fewer than ten atoms.", "run_times": ["r²SCAN and HSE06 on the channel's crystal in our DFT code (8 atoms): 279 s on 16 vCPUs (AMD EPYC).", "melt and quench of the insulator on the channel with PET-MAD, 10 runs (272 atoms): 821 to 1,471 s each on 16 vCPUs (AMD EPYC, Intel Xeon).", "r²SCAN relaxation of the stack in our DFT code, 10 runs (272 atoms): 190 to 401 s each on 16 vCPUs (AMD EPYC).", "melt, quench and vibrations of the glass with PET-MAD, on its energy's gradient, 6 runs (124 atoms): 2,167 to 2,810 s each on 4 vCPUs (Intel Xeon).", "r²SCAN relaxation of the glass in our DFT code, 6 runs (124 atoms): 77 to 310 s each on 16 vCPUs (AMD EPYC).", "levels of the glass in our DFT code, once with HSE06 and twice with dielectric-dependent PBE0, 6 runs (124 atoms): 127 to 286 s each on 16 vCPUs (AMD EPYC, Intel Xeon)."]}